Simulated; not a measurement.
{"formula": "LaCu2GeSi", "space_group": "I4mm", "property": "plasma frequency and Fermi velocity", "method": {"name": "r²SCAN", "program": "The DFT code and BoltzTraP2 26.3.1", "known_error": "In our tests on 28 metals, its plasma frequencies missed the measured ones by 13% in the median and were mostly too high, most of all in the magnets Fe and FeSn, at 1.7 and 2.6 times the measured."}, "notes": ["BoltzTraP2 interpolated the bands from 210 irreducible k-points. The sums over the Fermi surface are at 300 K, without spin–orbit coupling. The plasma frequency is Drude's, unscreened. All electrons are taken to have one mean free path λ, which isn't calculated. Correlations that make electrons heavier are left out."], "structure": {"cell": {"a": 4.188, "c": 10.002}, "sites": [["La", "2a", 0, 0, 0], ["Cu", "4b", 0, 0.5, 0.2454], ["Ge", "2a", 0, 0, 0.378], ["Si", "2a", 0, 0, 0.6272]], "relaxed_in": "r²SCAN", "starting_structure": "a calculated one from the Open Quantum Materials Database"}, "values": {"plasma_frequency_eV": 4.99, "rms_fermi_velocity_1e5_m_per_s": 7.62, "resistivity_times_mean_free_path_1e-16_ohm_m2": 15.4, "lowest_plasma_frequency_eV": 4.93, "highest_plasma_frequency_eV": 5.1, "resistivity_times_mean_free_path_along_best_axis_1e-16_ohm_m2": 13.5, "resistivity_times_mean_free_path_along_worst_axis_1e-16_ohm_m2": 16.6}, "ground_state": {"method": "r²SCAN", "program": "dft", "energy_above_hull_meV_per_atom": 0, "magnetic_order": "none"}, "notes_on_the_results": {"notes": ["The plasma frequency is 4.93 eV in the ab plane and 5.10 along c, with a root mean square of 4.99. On their own k-mesh, these sums have 0.29 states per eV and atom at the Fermi level.", "The resistivity times λ is 16.6 × 10⁻¹⁶ Ω m² in the ab plane and 13.5 along c, with a harmonic mean of 15.4."]}, "run_times": {"this_property": ["r²SCAN single point with band energies, 3 runs (5 atoms, 512 k-points): from 15 s (bands at 89 k-points) to 30 s (bands at 320 k-points) on 4 vCPUs (AMD EPYC), summing to 66 s.", "BoltzTraP2, band interpolation and Boltzmann transport, 2 runs (5 atoms, 3 bands): 9 s (210 irreducible k-points) and 10 s (89 irreducible k-points) on 4 vCPUs (AMD EPYC).", "Together these used 5.7 vCPU-minutes."]}}